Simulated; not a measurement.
{"formula": "BaYBr5", "space_group": "C2/c", "property": "spin–orbit splittings at the band edges", "method": {"name": "r²SCAN with spin–orbit coupling", "program": "dft", "known_error": "In our tests on 11 semiconductors with no atom heavier than tellurium, r²SCAN's split-off energies were typically 5% under the measured ones (in Carrier and Wei, arXiv:cond-mat/0403409), while its gaps are usually too narrow, and its spin splittings have had only one test against measurement (Sakano et al., arXiv:1205.3005)."}, "notes": ["The bands, and so the gap, were made self-consistent with spin–orbit coupling, with no atom moved.", "The crystal has an inversion, which with time reversal keeps every level twofold, so no band's spins are split.", "Coordinates of k are in the reciprocal axes of the conventional cell.", "The remaining notes are on the crystal's structure and ground state.", "The gap of a halide in r²SCAN+rVV10 is typically 25 to 35% too narrow, by our tests."], "caution": "The crystal's structure or ground state is in some doubt; see the notes after the results.", "structure": {"cell": {"a": 11.865, "b": 7.919, "c": 11.216, "beta": 112.33}, "sites": [["Ba", "4e", 0, 0.4811, 0.25], ["Y", "4a", 0, 0, 0], ["Br", "4e", 0, 0.0604, 0.25], ["Br", "8f", 0.1066, 0.317, 1.0218], ["Br", "8f", 0.2177, 0.1556, 0.6309]], "relaxed_in": "r²SCAN+rVV10", "starting_structure": "a calculated one from the Materials Project"}, "values": {"r²SCAN_gap_without_the_coupling_eV": 3.86, "r²SCAN_gap_with_the_coupling_eV": 3.82, "valence_top_at": "Γ", "conduction_bottom_at": "zone-boundary point k = (0.5, 0.5, 0)", "valence_spin_splitting_meV": 0, "valence_spin_splitting_coefficient_α_eV_Å": 0, "conduction_spin_splitting_meV": 0, "conduction_spin_splitting_coefficient_α_eV_Å": 0}, "ground_state": {"method": "r²SCAN+rVV10", "program": "dft", "energy_above_hull_meV_per_atom": 85, "magnetic_order": "none"}, "notes_on_the_results": {"notes": ["Without the coupling, neither edge is a threefold level that lies clear of the other bands, so no split-off energy is given.", "The remaining notes are on the crystal's structure and ground state.", "The crystal's relaxation moved far from the starting structure.", "Another structure of this formula, one from the Materials Project in space group C2/c too but with its atoms arranged differently, lies 71 meV per atom below the crystal."]}, "run_times": {"this_property": ["r²SCAN single point (14 atoms, 24 k-points): 20 s on 4 vCPUs (Intel Xeon).", "r²SCAN single point (14 atoms, 96 k-points): 11 s on 16 vCPUs (Intel Xeon).", "r²SCAN single point with band energies, 2 runs (14 atoms, 24 k-points): 11 s (bands at 58 k-points) and 16 s (bands at 53 k-points) on 16 vCPUs (Intel Xeon).", "r²SCAN single point with band energies (14 atoms, 24 k-points, bands at 15 k-points): 30 s on 4 vCPUs (Intel Xeon).", "r²SCAN+SOC single point with band energies (14 atoms, 24 k-points, with a search for the band edges over many further k-points): 27 s on 16 vCPUs (Intel Xeon).", "Together these used 21 vCPU-minutes."]}}